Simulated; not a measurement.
{"material": "ZrO2 with uncompensated vacancies on 3.12% of the O sites, as a (001) film at -2% biaxial strain", "series": ["ZrO2 with n uncompensated anion vacancies, in a cell of 32 formula units, as a (001) film at -2% strain: the number n changes", "Fluorite oxides with 2 uncompensated anion vacancies, in a cell of 32 formula units, as a (001) film at -2% strain: the host changes", "ZrO2 with 2 uncompensated anion vacancies, in a cell of 32 formula units, as a (001) film: the strain changes"], "method": "Plane-wave PAW DFT in our DFT code, with static nuclei, in a neutral periodic cell of 32 formula units, Zr32O62. Structures were searched with the learned potential PET-MAD, which also proposed the steps, and relaxed on r²SCAN+rVV10's forces at the k-point (¼, ¼, ¼). Values in r²SCAN, PBEsol and LDA are each relaxed again in that functional, on its own lattice, and HSE06's are single points on the r²SCAN+rVV10 structures. Energies, gaps and charges are taken on four k-points that include Γ, after a search for lower electronic states, which also tries spin in the main method, and in the others if the gap is narrow. A gap is between the last filled and the first empty level there, a defect's included. The smooth cutoff is centred at 570 eV, or 510 eV in HSE06. The film is a bulk cell with no surfaces, whose plane is held at this strain from the same composition's stress-free polar phase (positive is tensile). It can stretch and shear out of that plane. The polar phase's long axis is a, its polar and spacer layers alternate along b, and its polar axis is c. Space groups are those of the pure oxides. Each phase was tested for a plateau by relaxing its atoms further, towards 0.001 eV/Å, and then its cell if they moved, and any fall of over 0.5 meV per formula unit was kept. Coordinations are Hoppe's effective ones, with their weighted bond lengths. Uncompensated vacancies were put in one at a time, and r²SCAN+rVV10 tried each on every distinct site of each stress-free phase. The search for the tetragonal phase leans against forms in which Hf and Zr lose their eighth bond, and of two searches for a sevenfold phase, one that keeps it whole is preferred to one that half collapses. Each rival phase is clamped to the same plane, in the lowest of the orientations that fit it best. The polar phase has the film's named orientation, and is listed again in its own lowest one, which is the fair match for its rivals. Lattices are in the first one's axes. The orientations that are tried follow the pure phase's shape and symmetry, so with dopants or vacancies an untried one can lie lower. The other methods keep the main one's orientations, which needn't be their lowest, as the functionals differ in how far they favour a denser one. A phase that wasn't found may last in an orientation that fits less well. Two cells' levels are lined up by the mean electrostatic potential at their O atoms. There is no vibrational, surface or interface energy.", "known_errors": ["The checks against measurements give mean differences, for r²SCAN+rVV10 unless another method is named. Our marks were set beforehand. A value's is in brackets, and changes between compositions or stresses have to be within 50% of their size, with 80% going the right way.", "The polar phase's lattice constants, against measured ones of HfO2 with Ce, Y or Zr and of ZrO2: 0.6% off on 16 values (mark 1%). This met our marks.", "The HSE06 gap, against a film of Hf0.5Zr0.5O2: 6% too high on 1 value (mark 10%). This met our marks.", "The tetragonal phase's energy over the monoclinic's at 0 K, against the heats of that change in hot HfO2 and ZrO2: 28% too high on 2 values (mark 30%); the change is 98% off. This missed our marks.", "Whether the dopants with which one lab found a high remanent polarisation (Y, La, Sr, Ba, Nd, Sm and Er) favour polar over monoclinic HfO2, at 6.25%, more than those with a low one (Al, Ga, In, Mg, Co and Ni): 42 of 42 pairs go the right way. This met our marks. The order within either group wasn't tested.", "Which way HfO2's phases move with more Y, Sr, Ba, Mg or Ce, against experiment: 5 of 6 go the right way. This met our marks. The wrong one is Mg's.", "Other dopants weren't checked, nor the effects of vacancies or strain.", "VASP's r²SCAN+rVV10 differs by 6% on 23 energies (of 36 meV per formula unit on average).", "In undoped crystals, on 33 energies (of 47 meV per formula unit on average), the differences from the RPA are 6% for r²SCAN+rVV10, 33% for r²SCAN, 13% for PBEsol, 35% for LDA and 50% for HSE06.", "A doped cell's stress-free phases are searched twice, the second time harder. So a lower form may remain.", "Another quasi-random arrangement of the dopants changed 84 energies between phases by 24% on average, and 28 meV per formula unit at most."], "energy_over_the_polar_phase_meV_per_formula_unit": {"monoclinic (P2₁/c)": {"r²SCAN+rVV10": -20.6, "r²SCAN": -35.6, "PBEsol": -34.9, "LDA": -22.7, "HSE06": -43.4, "methods_agree_on_the_sign": "yes"}, "antipolar orthorhombic (Pbca)": {"r²SCAN+rVV10": -41.5, "r²SCAN": -37.6, "PBEsol": -38.7, "LDA": -41.8, "HSE06": -31.8, "methods_agree_on_the_sign": "yes"}, "tetragonal (P4₂/nmc)": {"r²SCAN+rVV10": 5.8, "r²SCAN": 10.8, "PBEsol": 6.0, "LDA": -13.8, "HSE06": 10.4, "methods_agree_on_the_sign": "no"}, "best-oriented polar": {"r²SCAN+rVV10": -19.8, "r²SCAN": -19.5, "PBEsol": -19.2, "LDA": -20.4, "HSE06": -16.6, "methods_agree_on_the_sign": "yes"}}, "lowest_of_these": {"r²SCAN+rVV10": "antipolar", "r²SCAN": "antipolar or monoclinic (within 2 meV)", "PBEsol": "antipolar", "LDA": "antipolar", "HSE06": "monoclinic"}, "changes": {"from": "ZrO2 with uncompensated vacancies on 3.12% of the O sites, as a (001) film at 0% biaxial strain", "the monoclinic (P2₁/c) phase's energy over that of the polar phase in the film's named orientation, in meV per formula unit": {"r²SCAN+rVV10": 2.9, "r²SCAN": 1.4, "PBEsol": 4.1, "LDA": 5.4, "HSE06": 3.5, "methods_agree_on_the_sign": "too close to tell"}, "the antipolar orthorhombic (Pbca) phase's energy over that of the polar phase in the film's named orientation, in meV per formula unit": {"r²SCAN+rVV10": -25.5, "r²SCAN": -25.3, "PBEsol": -24.8, "LDA": -26.0, "HSE06": -22.0, "methods_agree_on_the_sign": "yes"}, "the tetragonal (P4₂/nmc) phase's energy over that of the polar phase in the film's named orientation, in meV per formula unit": {"r²SCAN+rVV10": -19.8, "r²SCAN": -16.7, "PBEsol": -22.4, "LDA": -31.7, "HSE06": -19.5, "methods_agree_on_the_sign": "yes"}, "the best-oriented polar phase's energy over that of the polar phase in the film's named orientation, in meV per formula unit": {"r²SCAN+rVV10": -19.8, "r²SCAN": -19.5, "PBEsol": -19.2, "LDA": -20.5, "HSE06": -16.6, "methods_agree_on_the_sign": "yes"}, "the polar phase's gap, in eV": {"r²SCAN+rVV10": 0.05, "r²SCAN": 0.05, "PBEsol": 0.04, "LDA": 0.03, "HSE06": 0.06, "methods_agree_on_the_sign": "too close to tell"}, "the polar phase's last filled and first empty levels, in eV": {"HSE06": [0.0, 0.06]}}, "phases": {"polar orthorhombic (Pca2₁)": {"search": "PET-MAD relaxed 1 start, of which 1 kept this phase, and r²SCAN+rVV10 refined 2.", "r²SCAN+rVV10": {"a_b_c_A": [5.163, 4.962, 5.135], "volume_per_cation_site_A3": 32.89, "by_element": {"Zr": {"coordination": 6.5, "bond_A": 2.128, "bader_charge_e": 2.61}, "O": {"coordination": 3.4, "bond_A": 2.126, "bader_charge_e": -1.35}}, "mean_anion_shifts_from_fluorite_A": {"tetragonal_along_a": 0.357, "polar_along_c": 0.32, "antipolar_along_c": 0.316}, "mean_stress_in_the_plane_GPa": -9.5, "rms_shift_from_the_pure_phase_A": 0.06}, "r²SCAN": {"a_b_c_A": [5.177, 4.972, 5.15]}, "PBEsol": {"a_b_c_A": [5.149, 4.951, 5.125]}, "LDA": {"a_b_c_A": [5.108, 4.917, 5.087]}, "gap_eV": {"r²SCAN+rVV10": 1.65, "r²SCAN": 1.63, "PBEsol": 1.32, "LDA": 1.28, "HSE06": 2.28}, "lowest_sites_found": [{"what": "anion vacancy", "bonded_sites": ["Zr", "Zr", "Zr", "Zr"], "nearest_vacancy_A": 3.5}, {"what": "anion vacancy", "bonded_sites": ["Zr", "Zr", "Zr", "Zr"], "nearest_vacancy_A": 3.5}]}, "monoclinic (P2₁/c)": {"search": "PET-MAD relaxed 4 starts, of which 4 kept this phase, and r²SCAN+rVV10 refined 5.", "r²SCAN+rVV10": {"a_b_c_A": [5.163, 4.962, 5.349], "angles_deg": [97.8, 89.9, 90.0], "volume_per_cation_site_A3": 33.94, "by_element": {"Zr": {"coordination": 6.5, "bond_A": 2.123, "bader_charge_e": 2.6}, "O": {"coordination": 3.4, "bond_A": 2.122, "bader_charge_e": -1.34}}, "mean_stress_in_the_plane_GPa": -9.2}, "r²SCAN": {"a_b_c_A": [5.177, 4.972, 5.39], "angles_deg": [98.1, 89.9, 90.0]}, "PBEsol": {"a_b_c_A": [5.149, 4.951, 5.359], "angles_deg": [98.2, 90.0, 90.0]}, "LDA": {"a_b_c_A": [5.108, 4.917, 5.305], "angles_deg": [98.2, 90.0, 90.0]}, "gap_eV": {"r²SCAN+rVV10": 0.95, "r²SCAN": 0.93, "PBEsol": 0.56, "LDA": 0.51, "HSE06": 1.5}, "last_filled_and_first_empty_levels'_shifts_from_the_polar_phase_eV": {"HSE06": [0.63, -0.15]}, "lowest_sites_found": [{"what": "anion vacancy", "bonded_sites": ["Zr", "Zr", "Zr", "Zr"], "nearest_vacancy_A": 4.2}, {"what": "anion vacancy", "bonded_sites": ["Zr", "Zr", "Zr"], "nearest_vacancy_A": 4.2}]}, "antipolar orthorhombic (Pbca)": {"search": "PET-MAD relaxed 3 starts, of which 3 kept this phase, and r²SCAN+rVV10 refined 2.", "r²SCAN+rVV10": {"a_b_c_A": [5.163, 4.962, 5.26], "volume_per_cation_site_A3": 33.69, "by_element": {"Zr": {"coordination": 6.6, "bond_A": 2.148, "bader_charge_e": 2.61}, "O": {"coordination": 3.4, "bond_A": 2.146, "bader_charge_e": -1.35}}, "mean_stress_in_the_plane_GPa": 1.2}, "r²SCAN": {"a_b_c_A": [5.177, 4.972, 5.27]}, "PBEsol": {"a_b_c_A": [5.149, 4.951, 5.247]}, "LDA": {"a_b_c_A": [5.108, 4.917, 5.209]}, "gap_eV": {"r²SCAN+rVV10": 1.29, "r²SCAN": 1.28, "PBEsol": 0.94, "LDA": 0.89, "HSE06": 1.88}, "last_filled_and_first_empty_levels'_shifts_from_the_polar_phase_eV": {"HSE06": [0.14, -0.26]}, "lowest_sites_found": [{"what": "anion vacancy", "bonded_sites": ["Zr", "Zr", "Zr", "Zr"], "nearest_vacancy_A": 5.6}, {"what": "anion vacancy", "bonded_sites": ["Zr", "Zr", "Zr", "Zr"], "nearest_vacancy_A": 5.6}]}, "tetragonal (P4₂/nmc)": {"search": "PET-MAD relaxed 2 starts, of which 2 kept this phase, and r²SCAN+rVV10 refined 3.", "r²SCAN+rVV10": {"a_b_c_A": [5.163, 4.962, 5.114], "volume_per_cation_site_A3": 32.76, "by_element": {"Zr": {"coordination": 6.7, "bond_A": 2.149, "bader_charge_e": 2.62}, "O": {"coordination": 3.4, "bond_A": 2.149, "bader_charge_e": -1.35}}, "mean_stress_in_the_plane_GPa": -6.9, "rms_shift_from_the_pure_phase_A": 0.05, "share_of_Hf_and_Zr_with_eight_bonds_of_those_that_vacancies_allow": 1}, "r²SCAN": {"a_b_c_A": [5.177, 4.972, 5.126]}, "PBEsol": {"a_b_c_A": [5.149, 4.951, 5.1]}, "LDA": {"a_b_c_A": [5.108, 4.917, 5.058]}, "gap_eV": {"r²SCAN+rVV10": 1.29, "r²SCAN": 1.31, "PBEsol": 0.94, "LDA": 0.82, "HSE06": 1.89}, "last_filled_and_first_empty_levels'_shifts_from_the_polar_phase_eV": {"HSE06": [0.54, 0.15]}, "lowest_sites_found": [{"what": "anion vacancy", "bonded_sites": ["Zr", "Zr", "Zr", "Zr"], "nearest_vacancy_A": 4.4}, {"what": "anion vacancy", "bonded_sites": ["Zr", "Zr", "Zr", "Zr"], "nearest_vacancy_A": 4.4}]}, "best-oriented polar": {"search": "PET-MAD relaxed 3 starts, of which 3 kept this phase, and r²SCAN+rVV10 refined 3.", "r²SCAN+rVV10": {"a_b_c_A": [5.163, 4.962, 5.282], "angles_deg": [90.1, 90.1, 90.0], "volume_per_cation_site_A3": 33.83, "by_element": {"Zr": {"coordination": 6.5, "bond_A": 2.143, "bader_charge_e": 2.61}, "O": {"coordination": 3.4, "bond_A": 2.142, "bader_charge_e": -1.35}}, "mean_stress_in_the_plane_GPa": 0.1}, "r²SCAN": {"a_b_c_A": [5.177, 4.972, 5.296], "angles_deg": [90.1, 90.1, 90.0]}, "PBEsol": {"a_b_c_A": [5.149, 4.951, 5.267], "angles_deg": [90.1, 90.1, 90.0]}, "LDA": {"a_b_c_A": [5.108, 4.917, 5.225], "angles_deg": [90.1, 90.1, 90.0]}, "gap_eV": {"r²SCAN+rVV10": 1.57, "r²SCAN": 1.56, "PBEsol": 1.24, "LDA": 1.2, "HSE06": 2.19}, "last_filled_and_first_empty_levels'_shifts_from_the_polar_phase_eV": {"HSE06": [0.02, -0.07]}}, "non-polar orthorhombic (Pbcn)": {"not_found": "It wasn't found without stress, so it wasn't tried as a film."}}, "r²SCAN+rVV10_structure_of_the_polar_phase": {"cell_A": [[10.327, 0.0, 0.0], [0.0, 9.924, 0.0], [-0.009, -0.001, 10.271]], "fractional_positions": {"Zr": "0.0180 0.0081 0.0027; 0.0169 0.0104 0.4990; 0.9826 0.2425 0.2517; 0.9839 0.2401 0.7508; 0.0159 0.5098 0.9987; 0.0162 0.5106 0.5006; 0.9847 0.7424 0.2491; 0.9843 0.7408 0.7505; 0.2388 0.0121 0.2495; 0.2335 0.0090 0.7494; 0.2641 0.2398 0.0021; 0.2652 0.2395 0.4962; 0.2334 0.5096 0.2502; 0.2340 0.5086 0.7494; 0.2663 0.7398 0.9996; 0.2657 0.7415 0.4997; 0.5166 0.0095 0.0004; 0.5157 0.0083 0.5004; 0.4833 0.2414 0.2514; 0.4827 0.2398 0.7496; 0.5159 0.5084 0.9997; 0.5154 0.5087 0.4997; 0.4831 0.7397 0.2483; 0.4844 0.7399 0.7505; 0.7339 0.0092 0.2503; 0.7342 0.0097 0.7504; 0.7666 0.2404 0.9998; 0.7651 0.2401 0.5011; 0.7334 0.5106 0.2498; 0.7340 0.5091 0.7499; 0.7662 0.7402 0.9993; 0.7661 0.7404 0.5003", "O": "0.1230 0.1482 0.3689; 0.1297 0.1479 0.6264; 0.1186 0.1482 0.8830; 0.0654 0.4091 0.1794; 0.1856 0.4157 0.4344; 0.0632 0.4136 0.6853; 0.1865 0.4127 0.9348; 0.1297 0.6472 0.1254; 0.1195 0.6491 0.3747; 0.1307 0.6478 0.6251; 0.1195 0.6458 0.8749; 0.0649 0.9184 0.1885; 0.1895 0.9183 0.4407; 0.0627 0.9142 0.6853; 0.1858 0.9106 0.9317; 0.3806 0.1017 0.1310; 0.3792 0.1029 0.6201; 0.3685 0.1019 0.8758; 0.3079 0.3319 0.1888; 0.4358 0.3330 0.4356; 0.3143 0.3362 0.6869; 0.4369 0.3336 0.9394; 0.3796 0.6003 0.1250; 0.3696 0.6027 0.3753; 0.3808 0.6037 0.6246; 0.3697 0.6020 0.8749; 0.3135 0.8348 0.1833; 0.4338 0.8405 0.4291; 0.3144 0.8375 0.6845; 0.4368 0.8361 0.9355; 0.6325 0.1464 0.1256; 0.6138 0.1437 0.3755; 0.6304 0.1471 0.6259; 0.6190 0.1469 0.8755; 0.5612 0.4159 0.1866; 0.6854 0.4120 0.4343; 0.5635 0.4125 0.6851; 0.6859 0.4127 0.9346; 0.6307 0.6474 0.1246; 0.6186 0.6471 0.3758; 0.6305 0.6461 0.6248; 0.6196 0.6465 0.8749; 0.5649 0.9122 0.1836; 0.6871 0.9124 0.4338; 0.5630 0.9132 0.6858; 0.6860 0.9133 0.9348; 0.8869 0.1070 0.1259; 0.8679 0.1039 0.3759; 0.8806 0.1024 0.6254; 0.8694 0.1022 0.8759; 0.8121 0.3381 0.1847; 0.9368 0.3365 0.4368; 0.8140 0.3362 0.6844; 0.9349 0.3380 0.9329; 0.8809 0.6033 0.1254; 0.8696 0.6039 0.3750; 0.8806 0.6031 0.6256; 0.8689 0.6028 0.8748; 0.8153 0.8389 0.1833; 0.9372 0.8376 0.4352; 0.8131 0.8362 0.6858; 0.9375 0.8344 0.9367"}}, "run_times": ["one phase's search with PET-MAD, and its r²SCAN+rVV10 relaxations in our DFT code, 5 runs (96 atoms): 53 to 155 s each on 4 vCPUs (AMD EPYC).", "r²SCAN+rVV10 single points in our DFT code with a vacancy on each distinct site, and relaxations with steps from PET-MAD, 8 runs (94 to 95 atoms): 290 to 2,438 s each on 4 vCPUs (AMD EPYC).", "tighter r²SCAN+rVV10 relaxations of the phases in our DFT code, 6 runs (94 atoms): 53 to 189 s each on 8 vCPUs (AMD EPYC, Intel Xeon).", "one phase's r²SCAN+rVV10 relaxations in our DFT code as a clamped film, with starts and steps from PET-MAD, 5 runs (94 atoms): 352 to 1,162 s each on 8 vCPUs (AMD EPYC, Intel Xeon).", "r²SCAN+rVV10 single points in our DFT code, with a search for lower electronic states and Bader charges (94 atoms): 2,984 s on 8 vCPUs (AMD EPYC 9755).", "the phases, bands and saddle relaxed again in r²SCAN, in our DFT code, with steps from PET-MAD (94 atoms): 7,243 s on 8 vCPUs (AMD EPYC 9755).", "tighter r²SCAN relaxations of the phases in our DFT code (94 atoms): 286 s on 8 vCPUs (AMD EPYC 9755).", "r²SCAN single points in our DFT code, with a search for lower electronic states (94 atoms): 1,612 s on 8 vCPUs (AMD EPYC 9755).", "the phases, bands and saddle relaxed again in PBEsol, in our DFT code, with steps from PET-MAD (94 atoms): 4,284 s on 8 vCPUs (AMD EPYC 9755).", "tighter PBEsol relaxations of the phases in our DFT code (94 atoms): 187 s on 8 vCPUs (AMD EPYC 9755).", "PBEsol single points in our DFT code, with a search for lower electronic states (94 atoms): 332 s on 8 vCPUs (AMD EPYC 9755).", "the phases, bands and saddle relaxed again in LDA, in our DFT code, with steps from PET-MAD (94 atoms): 3,184 s on 8 vCPUs (AMD EPYC).", "tighter LDA relaxations of the phases in our DFT code (94 atoms): 136 s on 8 vCPUs (AMD EPYC).", "LDA single points in our DFT code, with a search for lower electronic states (94 atoms): 286 s on 8 vCPUs (AMD EPYC 9755).", "HSE06 single points in our DFT code, with a search for lower electronic states (94 atoms): 172 s on one H100."]}